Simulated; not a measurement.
{"formula": "Sr2EuPtO6", "space_group": "P2_1/c", "property": "Mössbauer parameters", "of": {"nucleus": "151Eu"}, "method": {"name": "r²SCAN", "program": "dft", "known_error": "In our tests its isomer shifts missed 26 measured ones by 1.3 mm/s on average, of a range of 14."}, "notes": ["The parameters are for atoms at rest. Velocities are for the γ ray of 21.54 keV. The coupling is eQVzz, for the ground level's tabulated quadrupole moment Q of +903 mb (Stone, IAEA, INDC(NDS)-0833, 2021).", "The isomer shift is against EuF₃, from the density at the nucleus by a straight line that is fitted to the measured shifts of 26 sites. It spreads the shifts of Eu(II) about half as widely again as they are measured. For Eu(III) it has held only in oxides and a fluoride. Beside Cl and Br, r²SCAN left that ion partly divalent, and its shift 4 mm/s too low. We haven't compared this nucleus's calculated couplings with measured ones.", "Spin–orbit coupling is left out, which can move the gradients at and beside Eu and Pt. In our tests it moved some heavy elements' by next to nothing, and Bi's in Bi₂Se₃ by over half.", "The gradients are those of the magnetic state, whose order, uneven filling of the orbitals or slight distortion can give a site a gradient or an asymmetry that the structure's symmetry forbids.", "In a metal, Eu that is really trivalent or of intermediate valence can come out too nearly divalent, with a shift that is several mm/s too low.", "The remaining notes are on the crystal's structure and ground state.", "r²SCAN can make the volume of a compound of divalent Eu 5% too small. It also binds trivalent Eu too weakly, by about 0.6 eV for each Eu atom beyond its usual error, in our test against measurement.", "The magnetic orders were compared without spin–orbit coupling, which is strong on Pt, and can change which is lowest.", "r²SCAN can give a metal moments that are too large, or that the real one lacks, and can choose the wrong order."], "caution": "The crystal's structure or ground state is in some doubt; see the notes after the results.", "structure": {"cell": {"a": 5.818, "b": 5.877, "c": 10.043, "beta": 124.98}, "sites": [["Sr", "4e", 0.2612, 0.0399, 0.7513], ["Eu", "2a", 0, 0, 0], ["Pt", "2d", 0.5, 0, 0.5], ["O", "4e", 0.1855, 0.021, 0.267], ["O", "4e", 0.2724, 0.698, 0.0412], ["O", "4e", 0.3493, 0.2271, 0.0443]], "relaxed_in": "r²SCAN", "starting_structure": "a guess, made by putting other elements into another crystal's structure, and relaxing or resizing it with learned potentials"}, "values": {"sites": {"Eu": {"isomer_shift_mm_per_s": 3.0, "quadrupole_coupling_mm_per_s": null}}}, "ground_state": {"method": "r²SCAN", "program": "dft", "energy_above_hull_meV_per_atom": 0, "magnetic_order": "ferrimagnetic"}, "notes_on_the_results": {"notes": ["At Eu the calculation gives a quadrupole coupling eQVzz of +7.22 mm/s, from Vzz = +5.74 at 19° to its shortest bond (to O) and η = 0.56, with Vzz in 10²¹ V/m².", "No quadrupole coupling is given as a value, since the f shell isn't half full, and this calculation can't be relied on for which of its orbitals are filled.", "No hyperfine field is given, since in our tests at Eu and Gd its contact part was 3 to 8 times the whole measured field.", "The remaining notes are on the crystal's structure and ground state.", "Its Eu has a moment of about 6 μB, which marks it as trivalent, or nearly so. The real trivalent ion has no moment in its ground state, since its orbital moment, which is left out here, cancels its spin. r²SCAN also puts its one empty majority-spin 4f level at or just above the Fermi level, which closes any real gap or makes it far too narrow.", "r²SCAN puts europium's filled 4f states too high, which often closes a gap, and then makes its magnetic order unreliable. In that functional the crystal's electrons nearly fill whole bands, so the real one may well be a semiconductor."]}, "run_times": {"this_property": ["r²SCAN single point with electric field gradients, 2 runs (20 atoms, spin-polarised): 5.5 min (300 k-points) and 14 min (672 k-points) on 16 vCPUs (Intel Xeon)."]}}